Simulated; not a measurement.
{"formula": "BaTiTe3", "space_group": "C222_1", "property": "band gap", "method": {"name": "HSE06, without phonons or spin–orbit coupling, but for the values that name the coupling", "program": "dft", "known_error": "In our tests HSE06 closed several narrow gaps, of up to 0.3 eV, and an optical one of 0.75 eV. A zero can also be false where the real crystal has a lower symmetry."}, "notes": ["The calculation keeps the crystal's symmetry, so it could miss a gap that needs orbitals or charges to order, or atoms to pair."], "values": {"band_gap_eV": 0.0, "band_gap_with_spin_orbit_eV": 0.0}, "structure": {"cell": {"a": 7.587, "b": 13.183, "c": 6.357}, "sites": [["Ba", "4b", 0, 0.1727, 0.25], ["Ti", "4a", 0.5424, 0, 0], ["Te", "4b", 0, 0.6704, 0.25], ["Te", "8c", 0.2402, 0.0837, 0.7745]], "relaxed_in": "r²SCAN+rVV10", "starting_structure": "a calculated one from the Alexandria database"}, "ground_state": {"method": "r²SCAN+rVV10", "program": "dft", "energy_above_hull_meV_per_atom": 57, "band_gap_eV": 0.0, "band_gap_with_spin_orbit_eV": 0.0, "magnetic_order": "none"}, "notes_on_the_results": {"notes": ["The valence and conduction bands overlap, by at least 0.12 eV.", "When HSE06 is made self-consistent with spin–orbit coupling, any gap is still under 0.05 eV."]}, "run_times": {"this_property": ["HSE06 single point with band energies (10 atoms, 48 k-points, bands at 11 k-points): 2.2 min on 16 vCPUs (Intel Xeon).", "HSE06 single point (10 atoms, 48 k-points): 32 s on 16 vCPUs (Intel Xeon).", "HSE06+SOC single point with band energies (10 atoms, 48 k-points, bands at 4 k-points): 6.9 min on 32 vCPUs (Intel Xeon).", "Together these used 4.4 vCPU-hours."]}}